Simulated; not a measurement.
{"formula": "BaMoO3(SeO3)", "space_group": "P2_1/c", "property": "phonon spectrum", "method": {"name": "harmonic phonons by finite displacements in r²SCAN", "program": "The DFT code for the forces and phonopy 4.13 for the interpolation, with our own scripts for the force constants and sums", "known_error": "In our tests of r²SCAN on insulators without moments, the highest optical frequency at Γ, without any longitudinal shift, was typically 1.3% from the measured one (91 crystals) and the entropy at 298 K 1.2% (62), with nine in ten within about 6 and 4%, but one soft polar mode was 30% too low."}, "notes": ["The force constants are from frozen waves at 8 distinct wavevectors, on a superlattice that is at least 12 Å across.", "The LO–TO splitting is from Born charges and ε∞ found by perturbation theory with r²SCAN.", "The optical frequencies at Γ are without the shift of the longitudinal modes.", "The sums over the modes are given whether or not the crystal survives to each temperature, and leave out anharmonicity and thermal expansion.", "An instability between the calculated wavevectors could be missed, as could a weak one to a uniform strain.", "The Debye temperature is that of a Debye spectrum with the same mean frequency, and can lie far from the usual one, which rests on the sound waves.", "The dispersion's lines are in the reciprocal axes of the conventional cell, and run from Γ up to the wave that doubles the primitive cell. A point with * is interpolated, which is least sure for the lowest branches, and can make a real mode imaginary. At ζ = 0 the longitudinal modes have their shift for that direction. Only the lowest and the highest modes are listed, and … stands for the rest.", "Wavevectors q are in the reciprocal axes of the conventional cell.", "The remaining notes are on the crystal's structure and ground state.", "In a wide-gap oxide of Ti, V, Nb, Ta, Mo or W, the gap in r²SCAN is typically 0 to 15% below the measured edge of absorption, by our tests."], "values": {"has_imaginary_modes": false, "highest_frequency_cm-1": 921, "optical_frequencies_at_gamma_cm-1": [57, 58, 59, 60, 70, 72, 74, 81, 81, 82, 83, 83, 87, 91, 92, 95, 98, 103, 103, 106, 114, 117, 124, 125, 128, 131, 133, 134, 141, 145, 147, 152, 156, 175, 175, 177, 180, 186, 197, 198, 201, 212, 226, 231, 238, 247, 252, 257, 259, 264, 277, 277, 285, 304, 326, 331, 334, 344, 348, 353, 359, 360, 362, 363, 379, 379, 381, 388, 391, 399, 405, 409, 422, 433, 440, 464, 465, 513, 513, 527, 528, 650, 650, 668, 697, 698, 739, 741, 743, 796, 799, 800, 807, 818, 821, 828, 833, 836, 837, 852, 880, 910, 910, 910, 914], "highest_longitudinal_frequency_at_gamma_cm-1": 919, "frequencies_at_zone_boundary_cm-1": {"q = (0, 1/2, 0)": [34, 34, 45, 45, 61, 61, 70, 70, 73, 73, 78, 78, 84, 84, 87, 87, 90, 90, 99, 99, 105, 105, 118, 118, 120, 120, 126, 126, 132, 132, 136, 136, 145, 145, 146, 146, 175, 175, 178, 178, 196, 196, 206, 206, 215, 215, 237, 237, 251, 251, 260, 260, 274, 274, 285, 285, 313, 313, 334, 334, 346, 346, 360, 360, 362, 362, 371, 371, 382, 382, 390, 390, 403, 403, 414, 414, 437, 437, 468, 468, 513, 513, 528, 528, 651, 651, 698, 698, 731, 731, 745, 745, 796, 796, 807, 807, 820, 820, 838, 838, 844, 844, 881, 881, 910, 910, 916, 916], "q = (0, 0, 1/2)": [38, 38, 50, 50, 56, 56, 67, 67, 69, 69, 75, 75, 80, 80, 86, 86, 90, 90, 98, 98, 102, 102, 110, 110, 120, 120, 130, 130, 134, 134, 142, 142, 147, 147, 152, 152, 180, 180, 183, 183, 193, 193, 208, 208, 221, 221, 234, 234, 244, 244, 254, 254, 270, 270, 277, 277, 317, 317, 337, 337, 350, 350, 359, 359, 361, 361, 378, 378, 382, 382, 395, 395, 399, 399, 411, 411, 445, 445, 453, 453, 520, 520, 521, 521, 661, 661, 697, 697, 711, 711, 751, 751, 811, 811, 812, 812, 821, 821, 830, 830, 860, 860, 869, 869, 910, 910, 911, 911], "q = (1/2, 0, 0)": [40, 47, 54, 56, 61, 65, 67, 72, 75, 77, 82, 83, 85, 89, 92, 93, 94, 94, 98, 99, 104, 106, 113, 113, 116, 120, 124, 125, 126, 128, 134, 138, 143, 146, 149, 158, 170, 172, 174, 185, 192, 193, 195, 205, 211, 212, 220, 222, 250, 252, 257, 260, 264, 272, 277, 286, 312, 334, 336, 336, 345, 352, 354, 356, 356, 360, 363, 379, 384, 391, 391, 393, 398, 415, 417, 422, 435, 440, 462, 462, 514, 518, 526, 558, 650, 655, 667, 694, 697, 730, 741, 751, 802, 810, 811, 813, 818, 822, 833, 834, 835, 838, 838, 874, 910, 911, 914, 921], "q = (0, 1/2, 1/2)": [43, 43, 47, 47, 51, 51, 59, 59, 78, 78, 81, 81, 85, 85, 93, 93, 98, 98, 103, 103, 104, 104, 113, 113, 114, 114, 123, 123, 131, 131, 134, 134, 141, 141, 147, 147, 174, 174, 186, 186, 194, 194, 205, 205, 232, 232, 233, 233, 245, 245, 253, 253, 262, 262, 277, 277, 326, 326, 328, 328, 349, 349, 359, 359, 363, 363, 380, 380, 386, 386, 392, 392, 400, 400, 411, 411, 447, 447, 451, 451, 520, 520, 521, 521, 663, 663, 694, 694, 713, 713, 753, 753, 806, 806, 817, 817, 819, 819, 831, 831, 862, 862, 867, 867, 910, 910, 912, 912], "q = (1/2, 1/2, 1/2)": [51, 51, 60, 60, 61, 61, 67, 67, 73, 73, 74, 74, 84, 84, 88, 88, 97, 97, 100, 100, 103, 103, 120, 120, 123, 123, 123, 123, 132, 132, 136, 136, 140, 140, 151, 151, 175, 175, 180, 180, 195, 195, 204, 204, 215, 215, 230, 230, 243, 243, 249, 249, 270, 270, 274, 274, 330, 330, 332, 332, 352, 352, 356, 356, 366, 366, 376, 376, 381, 381, 399, 399, 399, 399, 412, 412, 449, 449, 452, 452, 522, 522, 528, 528, 660, 660, 688, 688, 705, 705, 747, 747, 810, 810, 818, 818, 819, 819, 831, 831, 849, 849, 851, 851, 913, 913, 915, 915], "q = (1/2, 0, 1/2)": [52, 52, 58, 58, 58, 58, 70, 70, 74, 74, 76, 76, 81, 81, 83, 83, 94, 94, 102, 102, 106, 106, 110, 110, 120, 120, 126, 126, 129, 129, 140, 140, 149, 149, 154, 154, 175, 175, 185, 185, 192, 192, 201, 201, 216, 216, 224, 224, 237, 237, 253, 253, 272, 272, 276, 276, 320, 320, 342, 342, 352, 352, 353, 353, 362, 362, 378, 378, 382, 382, 392, 392, 405, 405, 411, 411, 449, 449, 454, 454, 519, 519, 532, 532, 659, 659, 688, 688, 704, 704, 751, 751, 811, 811, 814, 814, 822, 822, 833, 833, 839, 839, 857, 857, 911, 911, 916, 916], "q = (1/2, 1/2, 0)": [54, 54, 55, 55, 59, 59, 67, 67, 72, 72, 84, 84, 86, 86, 93, 93, 93, 93, 98, 98, 109, 109, 114, 114, 122, 122, 126, 126, 129, 129, 137, 137, 140, 140, 148, 148, 168, 168, 184, 184, 191, 191, 201, 201, 211, 211, 228, 228, 246, 246, 263, 263, 268, 268, 283, 283, 320, 320, 334, 334, 350, 350, 356, 356, 359, 359, 372, 372, 387, 387, 393, 393, 406, 406, 419, 419, 437, 437, 462, 462, 515, 515, 540, 540, 652, 652, 688, 688, 704, 704, 746, 746, 808, 808, 811, 811, 820, 820, 834, 834, 842, 842, 854, 854, 910, 910, 919, 919]}, "dispersion_cm-1": {"(ζ, 0, 0)": {"ζ = 0": [0, 0, 0, 57, 58, 59, 60, 70, 72, 74, 81, 81, 82, 83, 87, 91, 92, "…", 898, 910, 910, 910, 919], "ζ = 1/4*": [25, 30, 51, 57, 61, 62, 65, 69, 70, 76, 78, 82, 82, 85, 87, "…", 885, 910, 911, 913, 920], "ζ = 1/2": [40, 47, 54, 56, 61, 65, 67, 72, 75, 77, 82, 83, 85, 89, 92, "…", 874, 910, 911, 914, 921]}, "(0, ζ, 0)": {"ζ = 0": [0, 0, 0, 57, 58, 59, 60, 70, 72, 74, 81, 81, 83, 83, 85, 87, 92, 92, "…", 882, 910, 910, 914, 919], "ζ = 1/4*": [18, 24, 36, 51, 59, 60, 63, 67, 70, 77, 80, 80, 83, 85, 86, 86, "…", 881, 910, 910, 915, 918], "ζ = 1/2": [34, 34, 45, 45, 61, 61, 70, 70, 73, 73, 78, 78, 84, 84, 87, 87, 90, 90, 99, 99, 105, 105, 118, 118, 120, 120, 126, 126, 132, 132, "…", 838, 838, 844, 844, 881, 881, 910, 910, 916, 916]}, "(0, 0, ζ)": {"ζ = 0": [0, 0, 0, 57, 58, 59, 60, 70, 72, 74, 81, 81, 82, 83, 83, 91, 92, 92, "…", 885, 910, 910, 910, 914], "ζ = 1/4*": [19, 28, 40, 52, 56, 57, 60, 70, 70, 74, 74, 77, 80, 81, 88, "…", 881, 910, 910, 910, 912], "ζ = 1/2": [38, 38, 50, 50, 56, 56, 67, 67, 69, 69, 75, 75, 79, 79, 86, 86, 90, 90, 98, 98, 102, 102, 110, 110, 120, 120, 130, 130, 134, 134, "…", 830, 830, 860, 860, 869, 869, 910, 910, 911, 911]}}, "density_of_states": {"bin_width_cm-1": 50, "percent_of_modes": [2, 16, 15, 7, 7, 6, 5, 10, 5, 2, 4, 0, 0, 4, 3, 1, 9, 2, 4]}, "mean_frequency_cm-1": 357, "mean_frequency_by_element_cm-1": {"Ba": 83, "Mo": 277, "Se": 259, "O": 432}, "debye_temperature_of_the_mean_frequency_K": 685, "widest_gap_cm-1": 91, "branch_groups": [{"branches": 36, "range_cm-1": [0, 161], "kinetic_energy_percent": {"O": 35, "Ba": 33, "Mo": 16, "Se": 16}}, {"branches": 40, "range_cm-1": [167, 422], "kinetic_energy_percent": {"O": 80, "Mo": 10}}, {"branches": 4, "range_cm-1": [433, 471], "kinetic_energy_percent": {"O": 89}}, {"branches": 4, "range_cm-1": [513, 558], "kinetic_energy_percent": {"O": 83, "Se": 14}}, {"branches": 8, "range_cm-1": [649, 770], "kinetic_energy_percent": {"O": 83, "Se": 16}}, {"branches": 12, "range_cm-1": [795, 898], "kinetic_energy_percent": {"O": 85, "Mo": 12}}, {"branches": 4, "range_cm-1": [909, 921], "kinetic_energy_percent": {"O": 93}}], "zero_point_energy_meV_per_atom": 66.4, "vibrational_free_energy_meV_per_atom": {"50 K": 66, "100 K": 63, "200 K": 50, "298 K": 30, "600 K": -68, "1000 K": -254}, "vibrational_entropy_J_per_K_mol_atoms": {"50 K": 2.7, "100 K": 7.7, "200 K": 16.5, "298 K": 23.5, "600 K": 38.2, "1000 K": 50.3}, "isochoric_heat_capacity_J_per_K_mol_atoms": {"50 K": 4.9, "100 K": 9.8, "200 K": 15.7, "298 K": 18.9, "600 K": 22.9, "1000 K": 24.1}, "isochoric_specific_heat_at_298_K_J_per_g_K": 0.417, "mean_on_site_force_constant_N_per_m": {"Ba": 68, "Mo": 798, "Se": 543, "O": 241}, "rms_displacement_along_one_axis_at_298_K_Å": {"Ba": 0.106, "Mo": 0.085, "Se": 0.088, "O": 0.116}, "rms_displacement_along_one_axis_at_0_K_Å": {"Ba": 0.041, "Mo": 0.036, "Se": 0.039, "O": 0.064}, "rms_displacement_by_axis_at_298_K_Å": {"Ba": {"a": 0.119, "b": 0.101, "c": 0.098}, "Mo": {"a": 0.086, "b": 0.079, "c": 0.09}, "Se": {"a": 0.081, "b": 0.084, "c": 0.099}, "O": {"a": 0.119, "b": 0.111, "c": 0.118}}}, "structure": {"cell": {"a": 6.274, "b": 10.217, "c": 8.399, "beta": 95.21}, "sites": [["Ba", "4e", 0.2335, 0.1906, 0.0124], ["Mo", "4e", 0.2731, 0.5793, 0.2319], ["Se", "4e", 0.2084, 0.6025, 0.8243], ["O", "4e", 0.0611, 0.0173, 0.2254], ["O", "4e", 0.0834, 0.7388, 0.7409], ["O", "4e", 0.1058, 0.6137, 0.0043], ["O", "4e", 0.3114, 0.088, 0.6982], ["O", "4e", 0.3163, 0.5894, 0.4414], ["O", "4e", 0.4927, 0.153, 0.3258]], "relaxed_in": "r²SCAN", "starting_structure": "a calculated one from the Materials Project"}, "ground_state": {"method": "r²SCAN", "program": "dft", "energy_above_hull_meV_per_atom": 0, "magnetic_order": "none"}, "notes_on_the_results": {"notes": ["The zone's boundary is listed only where a wave doubles the cell. The softest mode there has 39% of its kinetic energy on Ba, 22% on O, 21% on Mo and 17% on Se, and moves the atoms mostly along a."]}, "run_times": {"this_property": ["r²SCAN single point, 247 runs: from 14 s (36 atoms, 32 k-points) to 66 s (72 atoms, 16 k-points) on 16 vCPUs, summing to 2.1 h.", "r²SCAN DFPT permittivity and Born charges with their ground state (36 atoms, 24 k-points, further k-points of its own for the field's response): 37 s on 16 vCPUs (AMD EPYC).", "phonopy, phonon spectrum and thermal properties from given force constants (36 atoms): 11 s on 4 vCPUs (AMD EPYC).", "phonopy, phonon density of states from given force constants (36 atoms): 5 s on 4 vCPUs (AMD EPYC).", "phonopy, phonon dispersion from given force constants (36 atoms): 2 s on 4 vCPUs (AMD EPYC).", "Together these used 34 vCPU-hours."]}}